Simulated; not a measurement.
{"formula": "CsBiGeS4", "space_group": "P2_1/c", "property": "relaxed structure and ground state", "method": {"name": "r²SCAN+D3", "program": "dft", "in_general": "The crystal is relaxed with density functional theory in a plane-wave PAW code, using r²SCAN+D3, with spin. That is r²SCAN, a meta-GGA functional, with the D3(BJ) correction for dispersion forces. DFT starts from a learned potential's guess (PET-MAD or PET-OMat) where that lies near the starting structure, and from the starting structure too where the guess goes far. A few collinear magnetic orders are tried wherever a moment survives, and the relaxation keeps the starting symmetry unless such an order lowers it. All this is at 0 K, for perfectly ordered crystals, without zero-point energy, spin–orbit coupling or a Hubbard U. D3 adds an attraction between pairs of atoms, whose strength goes by their elements and their numbers of neighbours. It is used with Becke–Johnson damping and without its three-body term. D4 has one, but its pair terms differ too, since they depend on charges and have other fitted numbers. In the binding between layers, chains or molecules, that difference outweighed the triples in about half of 38 crystals that we compared. For some elements the pairs' strength can change abruptly with the number of neighbours, which put steps of up to 75 meV per atom in the energies of their measured crystals as we scaled the cells. Such steps turned up with Cr, Mn, Fe, Co, Ni, Ge, Mo, Tc, Ru, Pd, In, Sn, W, Re, Tl and Pb, though seldom with some of them.", "caveats": ["Spin–orbit coupling, which is left out, may narrow this gap. In our tests on 266 insulators with bismuth, pooled over methods from PBE and r²SCAN to hybrids and G₀W₀, it took 0.45 eV off the gap in the median, and up to 1.7."]}, "notes": ["The dispersion term of r²SCAN+D3 can change abruptly with an atom's number of neighbours. As we scaled measured crystals' cells, this put steps of up to 5 meV per atom in the energies of some with Ge. We didn't check this crystal or its elements' references for such a step. One could make its cell and energy wrong."], "structure": {"cell": {"a": 6.556, "b": 6.858, "c": 19.046, "beta": 111.48}, "sites": [["Cs", "4e", 0.2115, 0.252, 0.4668], ["Bi", "4e", 0.3168, 0.7034, 0.2768], ["Ge", "4e", 0.1226, 0.226, 0.6624], ["S", "4e", 0.1469, 0.1678, 0.7805], ["S", "4e", 0.2264, 0.754, 0.4091], ["S", "4e", 0.3107, 0.5162, 0.1403], ["S", "4e", 0.3005, 0.0093, 0.1502]], "relaxed_in": "r²SCAN+D3", "starting_structure": "a measured one from the Crystallography Open Database", "before_relaxation": {"space_group": "P2_1/c", "cell": {"a": 6.547, "b": 6.928, "c": 18.888, "beta": 110.17}, "sites": [["Cs", "4e", 0.2272, 0.2452, 0.4649], ["Bi", "4e", 0.3212, 0.6867, 0.2776], ["Ge", "4e", 0.1243, 0.2187, 0.6595], ["S", "4e", 0.1519, 0.1623, 0.779], ["S", "4e", 0.2212, 0.7455, 0.409], ["S", "4e", 0.2991, 0.5276, 0.1351], ["S", "4e", 0.3047, 0.0183, 0.148]]}}, "values": {"volume_Å3_per_atom": 28.46, "density_g_per_cm3": 4.52, "formation_energy_eV_per_atom": -0.791, "band_gap_eV": 2.15, "least_direct_gap_eV": 2.28, "magnetic_order": "none"}, "measured": ["Measured at 153 K: a = 6.547 Å, b = 6.928 Å, c = 18.888 Å and β = 110.17° (Yao et al., Inorganic Chemistry, 2002; COD 4319065). The relaxed volume is 0.9% smaller. In the measured cell, the relaxed fractional coordinates put every atom within 0.13 Å of its measured place."], "notes_on_the_results": {"notes": ["Relaxed CsBiGeS₄: space group P2_1/c, 28 atoms in the primitive cell, 28.46 Å³ per atom, 4.52 g/cm³", "Neighbours: Cs has 9 S (8 at 3.46 to 3.72 and 1 at 4.34 Å) and 2 Ge at 3.98 and 4.20 Å [1 more S at 4.61 Å]. Bi has 7 S at 2.73 to 3.20 Å. Ge has 4 S (2 at 2.20, 1 at 2.22 and 1 at 2.23 Å) [GeS₄ tetrahedron, angles 103 to 117°]. S1 has 1 Ge at 2.23 Å, 2 Bi at 2.79 and 2.96 Å and 1 Cs at 3.46 Å. S2 has 1 Ge at 2.20 Å, 1 Bi at 2.81 Å (Ge–S–Bi 88°) and 4 Cs (3 at 3.58 to 3.63 and 1 at 4.34 Å). S3 has 1 Ge at 2.20 Å, 2 Bi at 2.89 and 3.20 Å and 2 Cs at 3.63 and 3.66 Å. S4 has 1 Ge at 2.22 Å, 2 Bi at 2.73 and 3.17 Å and 2 Cs at 3.70 and 3.72 Å. The shortest Bi–Ge distance is 3.46 Å.", "Formation energy: −0.791 eV per atom, from bcc Cs (space group Im-3m), rhombohedral Bi (space group R-3m), Ge (space group Fd-3m) and orthorhombic S₈ (space group Fddd).", "Magnetism: no moments survive from a start with parallel spins.", "Band gap (r²SCAN+D3): 2.15 eV, indirect, from a point near k = (0.21, 0.17, 0.25) to the zone-boundary point k = (0.5, 0, −1). The least direct gap is 2.28 eV, at the zone-boundary point k = (0.5, 0, −1). Spin–orbit coupling, which is left out, may narrow this gap. In our tests on 266 insulators with bismuth, pooled over methods from PBE and r²SCAN to hybrids and G₀W₀, it took 0.45 eV off the gap in the median, and up to 1.7. Here k is in the reciprocal axes of the conventional cell."]}, "run_times": {"this_calculation": ["r²SCAN+D3 single point, 2 runs (28 atoms): 13 s (60 k-points) and 17 s (12 k-points, spin-polarised) on 16 vCPUs.", "r²SCAN+D3 relaxation (28 atoms, 12 k-points, 9 steps): 22 s on 16 vCPUs (AMD EPYC).", "r²SCAN+D3 single point with band energies, 2 runs (28 atoms, 12 k-points): 16 s (bands at 27 k-points) and 18 s (bands at 58 k-points) on 16 vCPUs (AMD EPYC).", "s-dftd3, D3 dispersion energies at several volumes (28 atoms): 1 s on 4 vCPUs (AMD EPYC).", "Together these used 23 vCPU-minutes."]}}